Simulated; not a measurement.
{"formula": "HfBeSi", "space_group": "P6_3/mmc", "property": "plasma frequency and Fermi velocity", "method": {"name": "r²SCAN", "program": "The DFT code and BoltzTraP2 26.3.1", "known_error": "In our tests on 28 metals, its plasma frequencies missed the measured ones by 13% in the median and were mostly too high, most of all in the magnets Fe and FeSn, at 1.7 and 2.6 times the measured."}, "notes": ["The sums over the Fermi surface are at 300 K, without spin–orbit coupling. The plasma frequency is Drude's, unscreened. All electrons are taken to have one mean free path λ, which isn't calculated. Correlations that make electrons heavier are left out."], "caution": "Some of these results are doubtful; see the notes after them.", "values": {"plasma_frequency_eV": 2.8, "rms_fermi_velocity_1e5_m_per_s": 6.11, "resistivity_times_mean_free_path_1e-16_ohm_m2": 41.0, "lowest_plasma_frequency_eV": 2.79, "highest_plasma_frequency_eV": 2.81, "resistivity_times_mean_free_path_along_best_axis_1e-16_ohm_m2": 40.1, "resistivity_times_mean_free_path_along_worst_axis_1e-16_ohm_m2": 41.5}, "structure": {"cell": {"a": 3.697, "c": 7.098}, "sites": [["Hf", "2a", 0, 0, 0], ["Be", "2c", "1/3", "2/3", 0.25], ["Si", "2d", "1/3", "2/3", 0.75]], "relaxed_in": "r²SCAN", "starting_structure": "a calculated one from the Materials Project"}, "ground_state": {"method": "r²SCAN", "program": "dft", "energy_above_hull_meV_per_atom": 0, "magnetic_order": "none"}, "notes_on_the_results": {"notes": ["The plasma frequency is 2.79 eV in the ab plane and 2.81 along c, with a root mean square of 2.80. On their own k-mesh, these sums have 0.11 states per eV and atom at the Fermi level.", "The resistivity times λ is 41.5 × 10⁻¹⁶ Ω m² in the ab plane and 40.1 along c, with a harmonic mean of 41.0.", "A check of the slopes at some points suggests that the interpolation makes the plasma frequency about 3% too low."]}, "run_times": {"this_property": ["r²SCAN single point with band energies, 7 runs (6 atoms, 726 k-points): from 9 s (bands at 84 k-points) to 34 s (bands at 320 k-points) on 4 vCPUs (AMD EPYC), summing to 2.1 min.", "r²SCAN single point with band energies, 7 runs (6 atoms, 726 k-points): from 7 s (bands at 455 k-points) to 24 s (bands at 2,888 k-points) on 16 vCPUs, summing to 1.8 min.", "BoltzTraP2, band interpolation and Boltzmann transport, 4 runs (6 atoms, 5 bands): from 10 s (84 irreducible k-points) to 21 s (1,200 irreducible k-points) on 4 vCPUs (Intel Xeon), summing to 55 s.", "BoltzTraP2, band interpolation and Boltzmann transport, 2 runs (6 atoms, 5 bands): 2.2 min (3,276 irreducible k-points) and 9.3 min (8,664 irreducible k-points) on 32 vCPUs (AMD EPYC).", "Together these used 6.8 vCPU-hours."]}}